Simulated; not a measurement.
{"formula": "MnAl2AsO8", "space_group": "Cmmm", "property": "optical response and colour of a metal", "method": {"name": "r²SCAN+U (U = 1.7 eV on Mn)", "program": "dft", "known_error": "In our tests on 21 metals, its reflectance near 633 nm missed the measured one by 4 percentage points in the median, but by 19 to 28 in copper, TiN and AuAl₂, and in an earlier test by 38 in VN."}, "notes": ["The spectrum is that of independent particles, without local fields or spin–orbit coupling. The free electrons' damping isn't calculated, but taken as 0.1 eV. The transitions between bands are smeared by 0.1 eV, and their lifetimes, which would smooth peaks and dips, are left out.", "A reflectance is a flat surface's at normal incidence, and the colour is that of its mirror reflection in daylight. They and ε are means over polarisations. The film is free-standing and has that mean ε, and the sunlight is AM1.5G. The sphere is far smaller than the wavelength, and a value for a range is a mean over photon energy.", "These are the figures of the magnetic order that is given, and can change much with that order. The plasma energy and colour can be far off if the moments are false.", "The lowest plasmon is taken as the first energy at which ε₁ rises through zero with an ε₂ under 2, or under 5 if that zero is sharp. The strongest peak of energy loss can lie far higher.", "The remaining notes are on the crystal's structure and ground state.", "r²SCAN+U can choose the wrong magnetic order, or give one to a crystal that really has none."], "caution": "The crystal's structure or ground state is in some doubt; see the notes after the results.", "structure": {"cell": {"a": 6.084, "b": 6.273, "c": 5.696}, "sites": [["Mn", "2a", 0, 0, 0], ["Al", "4l", 0, 0.5, 0.2516], ["As", "2d", 0, 0, 0.5], ["O", "4g", 0.3046, 0, 0], ["O", "4h", 0.2989, 0, 0.5], ["O", "8n", 0, 0.1927, 0.2572]], "relaxed_in": "r²SCAN+U (U = 1.7 eV on Mn)", "starting_structure": "a calculated one from the Alexandria database"}, "values": {"unscreened_plasma_energy_of_free_electrons_eV": 1.53, "least_unscreened_plasma_energy_over_polarisations_eV": 1.06, "polarisation_of_plasmon_and_onset": "along a", "lowest_plasmon_eV": 1.14, "interband_onset_eV": null, "width_of_clear_window_above_plasmon_eV": 0.0, "reflectance_percent": {"450 nm": 19, "550 nm": 15, "633 nm": 12, "650 nm": 12}, "permittivity_at_633_nm": {"ε1": 4.3, "ε2": 0.59}, "interband_ε2": {"0.5 eV": 7.4, "0.75 eV": 4.0, "1 eV": 2.1, "1.25 eV": 0.83, "1.5 eV": 0.29, "2 eV": 0.54, "3 eV": 3.0, "5 eV": 4.1}, "colour_CIELAB": {"L*": 45, "a*": -2, "b*": -9, "C*": 10}, "sunlight_absorbed_by_an_opaque_piece_percent": 82, "daylight_through_a_10_nm_film_percent": 89, "width_of_hyperbolic_range_eV": 0.0, "absorption_of_a_small_sphere_in_water_um2_per_um3": {"400 to 700 nm": 4.3, "700 to 1350 nm": 6.3}, "mean_interband_ε2_from_800_to_2500_nm": 2.5}, "ground_state": {"method": "r²SCAN+U", "program": "dft", "energy_above_hull_meV_per_atom": 67, "magnetic_order": "ferromagnetic", "kind_of_order_is_decided_in_this_method": false}, "notes_on_the_results": {"notes": ["The free electrons' plasma energy is 1.53 eV (2.0 along a, 1.4 along b and 1.1 along c). The plasmon is given for light polarised along a, where the crystal conducts best. With the transitions between bands, the lowest plasmon lies at 1.14 eV, where that polarisation's ε₁ rises through zero and ε₂, with the free electrons' part, is 1.5. By axis, the lowest plasmons are: 1.14 eV along a, 1.16 eV along b and none under 8 eV (a zero at 0.79 eV is too damped) along c.", "Up to 8 eV, the mean ε₂ of the transitions between bands has a local peak of 4.4 at 4.9 eV. For light polarised along a, the ε₂ of the transitions between bands is already over 1 at 0.3 eV, the lowest energy that is looked at, so no onset is given. But it falls under 1 higher up. Counting only energies below 5 eV, it stays there longest from 1.18 eV, and that stretch ends at 2.44 eV. It is over 1 at the plasmon, so no clear window, in which it would stay under 1, opens there.", "At 633 nm, depending on the polarisation, it reflects 11% along a, 10% along b and 15% along c, a contrast of 5 points.", "Between 0.5 and 5 eV, a small sphere of it in water absorbs with its most prominent peak at 0.96 eV, where its cross-section for each volume is 18 μm² per μm³ and ε is −2.0 + 3.1i for the polarisation that absorbs most. By 5 eV that cross-section has risen further, to 38. The sphere's plasmon needs ε₁ near −3.5 and a small ε₂.", "From 0.79 eV to 1.15 eV, ε₁ is negative for one polarisation and positive for another. But to count as hyperbolic it has to be larger in size than ε₂ in both, and no such range is 0.05 eV wide. Within that stretch it comes nearest at 0.96 eV, where ε is −1.3 + 2.9i along a, −2.0 + 3.1i along b and 2.0 + 2.0i along c.", "The remaining notes are on the crystal's structure and ground state.", "The magnetic order is undecided, since the lowest states are too close to rank with confidence.", "The ground state's Fermi level lies about 0.7 eV below a gap of about 1.5 eV, with 1 hole between them for every 12 atoms.", "The crystal comes out as a metal with its U, which suits insulators: a U favours moments, and an order of charges or orbitals that would open a gap can be missed."]}, "run_times": {"this_property": ["r²SCAN+U single point with independent-particle optics (12 atoms, 768 k-points, 44 empty bands, spin-polarised): 16 min on 16 vCPUs (AMD EPYC)."]}}